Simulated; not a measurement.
{"formula": "BiCuGe2S6", "space_group": "C2/c", "property": "relaxed structure and formation energy", "method": {"name": "r²SCAN", "program": "dft", "known_error": "On compounds other than oxides and halides in our tests, it missed measured formation enthalpies by 0.06 eV per atom and volumes by 1.6% on average. Its competing phases and elements may have used any of our builds. Put on one zero, their energies agreed within 0.13 meV per atom in nine of ten, but about one magnetic run in fifty ended in another state."}, "notes": ["A learned potential took the relaxation's first steps, and DFT finished it. No distortion of lower symmetry was looked for, except any that an order of spins or orbitals brings, so the crystal may be unstable against one.", "The values with spin–orbit coupling rest on a further run, with no atom moved. All the others leave it out. In our tests on four compounds of Pb, formation energies lay 0.12 eV per atom below measured enthalpies on average without the coupling, and 0.03 below with it.", "The hull is built from a list of measured and predicted phases of these elements, in the same method. Most of those were relaxed by a learned potential and then loosely by DFT, which in a few left the potential's cell as it was.", "In our tests the cohesive energies of 22 transition metals missed by 0.4 eV per atom on average, and a compound carries its elements' errors in proportion.", "Without spin–orbit coupling, which lowers free atoms of Tl, Pb, Bi and Po, the cohesive energy is too high.", "A label such as S1 counts that element's sites, in the structure's order.", "Our list of phases has no other structure of this formula, so none was compared.", "r²SCAN puts Cu's and Ag's filled d levels too high, so such a compound's gap is typically 0.6 to 1.1 eV too narrow, and can close.", "With spin–orbit coupling a gap in r²SCAN is usually too narrow, so it needn't be nearer the real one than the gap without."], "values": {"formation_energy_eV_per_atom": -0.314, "energy_above_hull_meV_per_atom": 100, "cohesive_energy_eV_per_atom": 3.48, "band_gap_eV": 1.08, "gap_is_direct": false, "least_direct_gap_eV": 1.34, "density_g_per_cm3": 4.4, "volume_Å3_per_atom": 23.03, "magnetic_order": "none", "formation_energy_with_spin_orbit_eV_per_atom": -0.28, "band_gap_with_spin_orbit_eV": 0.83, "least_direct_gap_with_spin_orbit_eV": 0.96, "dimensions_of_bonding": 3, "is_polar": false, "nearest_neighbours_Å": {"Ge–S": 2.22, "Cu–S": 2.24, "Bi–S": 2.78}, "neighbours": {"Bi": "6 S (2 at 2.78, 2 at 2.80 and 2 at 2.94 Å) [BiS₆ octahedron, angles 71 to 114°]", "Cu": "4 S (2 at 2.24 and 2 at 2.53 Å, the nearest two 165° apart) [CuS₄, with angles of 85, 89, 102 and 165°]", "Ge": "4 S (1 at 2.22, 2 at 2.24 and 1 at 2.25 Å) [GeS₄ tetrahedron, angles 102 to 114°]", "S1": "1 Ge at 2.24 Å, 1 Cu at 2.53 Å and 2 Bi at 2.80 and 2.94 Å", "S2": "1 Ge at 2.22 Å, 1 Cu at 2.24 Å (Ge–S–Cu 126°) and 1 Bi at 2.78 Å", "S3": "2 Ge at 2.24 and 2.25 Å (113° apart)"}, "shortest_distances_of_other_pairs_Å": {"Bi–Cu": 3.54, "Ge–Ge": 3.74, "Cu–Ge": 3.97}, "lowest_mixture_of_other_formulas": [{"formula": "GeS2", "space_group": "P2_1/c", "share_of_atoms": 0.465, "formation_energy_eV_per_atom": -0.402, "structure_is_from": "the Materials Project"}, {"formula": "Cu5Ge2S7", "space_group": "C2", "share_of_atoms": 0.28, "formation_energy_eV_per_atom": -0.427, "structure_is_by_analogy": true}, {"formula": "Bi2S3", "space_group": "Pnma", "share_of_atoms": 0.25, "formation_energy_eV_per_atom": -0.427, "structure_is_from": "the Materials Project"}, {"formula": "Ge", "share_of_atoms": 0.005}], "energy_above_that_mixture_meV_per_atom": 100}, "structure": {"cell": {"a": 12.609, "b": 11.704, "c": 6.63, "beta": 109.69}, "sites": [["Bi", "4e", 0, 0.1293, 0.25], ["Cu", "4e", 0, 0.7657, 0.25], ["Ge", "8f", 0.1943, 0.4259, 0.2257], ["S", "8f", 0.1176, 0.0751, 0.6779], ["S", "8f", 0.1312, 0.2587, 0.073], ["S", "8f", 0.1298, 0.4259, 0.5034]], "relaxed_in": "r²SCAN", "before_relaxation": {"source": "a calculated one from the Alexandria database", "space_group": "C2/c", "cell": {"a": 12.694, "b": 11.892, "c": 6.663, "beta": 109.64}, "sites": [["Bi", "4e", 0, 0.1266, 0.25], ["Cu", "4e", 0, 0.763, 0.25], ["Ge", "8f", 0.194, 0.4253, 0.2251], ["S", "8f", 0.1168, 0.0764, 0.6803], ["S", "8f", 0.1305, 0.258, 0.0739], ["S", "8f", 0.1296, 0.4268, 0.5041]]}}, "notes_on_the_results": {"notes": ["Through its 6 S, Bi shares edges with 2 Bi and 3 Cu, and corners with 6 Ge. Through its 4 S, Cu shares edges with 3 Bi, and corners with 4 Ge. Through its 4 S, Ge shares corners with 3 Bi, 2 Cu and 2 Ge (Ge–S–Ge 113°).", "The formation energy is relative to rhombohedral Bi, fcc Cu, diamond Ge and orthorhombic S₈.", "No moments survive from a start with parallel spins.", "The band gap is indirect, from the zone-boundary point k = (1, 0, 0) to the zone-boundary point k = (0.5, 0.5, −0.5). The least direct gap lies at a point near k = (0.15, 0, −0.02). Here k is in the reciprocal axes of the conventional cell."]}, "run_times": {"relaxation_and_ground_state": ["The learned potential PET-MAD, first guess at the structure, which DFT may not use (20 atoms): 14 s on 4 vCPUs (AMD EPYC).", "r²SCAN single point, 2 runs (20 atoms): 12 s (18 k-points) and 25 s (24 k-points, spin-polarised) on 4 vCPUs (AMD EPYC).", "r²SCAN single point (20 atoms, 90 k-points): 12 s on 16 vCPUs (AMD EPYC).", "r²SCAN relaxation (20 atoms, 24 k-points, 8 steps): 14 s on 16 vCPUs (AMD EPYC).", "r²SCAN single point with band energies, 2 runs (20 atoms, 24 k-points): 12 s (bands at 34 k-points) and 15 s (bands at 69 k-points) on 16 vCPUs (AMD EPYC).", "r²SCAN single point with band energies (20 atoms, 24 k-points, bands at 15 k-points): 25 s on 4 vCPUs (AMD EPYC).", "r²SCAN+SOC single point with band energies, 2 runs (20 atoms, 18 k-points): 15 s (bands at 12 k-points) and 21 s (with a search for the band edges over many further k-points) on 16 vCPUs (AMD EPYC).", "Together these used 29 vCPU-minutes."]}}